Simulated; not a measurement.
{"formula": "Tm5Pt4", "space_group": "Pnma", "property": "electric field gradients and quadrupole couplings", "method": {"name": "r²SCAN", "program": "our DFT code", "known_error": "These runs use's own PAW data, which differ from the ground state's."}, "notes": ["The gradients are for atoms at rest. Vzz is the tensor's principal value of largest size. A site's number counts its element's sites in the structure's order.", "Spin–orbit coupling is left out, which can move the gradients at and beside Pt. In our tests it moved some heavy elements' by next to nothing, and Bi's in Bi₂Se₃ by over half.", "In our tests on five metals of lanthanides with 4f in the core, each relaxed in both codes, our DFT code's and VASP's gradients at atoms other than the lanthanide and Pt differed by up to a quarter, and small ones and their asymmetries by more.", "The remaining notes are on the crystal's structure and ground state.", "Tm is calculated as trivalent, with its 4f electrons held in the core, so their moment and levels are left out. Its PAW file is pslibrary's, regenerated with an added f projector that was set by agreement with VASP.", "The ground state's values with spin–orbit coupling are our DFT code's without it, plus the changes that VASP finds in r²SCAN, since our DFT code can't add it with our PAW files that hold 4f electrons in the core."], "caution": "Some of these results are doubtful; see the notes after them.", "structure": {"cell": {"a": 7.362, "b": 14.318, "c": 7.442}, "sites": [["Tm", "4c", 0.1854, 0.25, 0.0101], ["Tm", "8d", 0.0015, 0.0924, 0.3195], ["Tm", "8d", 0.1535, 0.6225, 0.1657], ["Pt", "4c", 0.05, 0.25, 0.6129], ["Pt", "4c", 0.322, 0.25, 0.3561], ["Pt", "8d", 0.1871, 0.0408, 0.9653]], "relaxed_in": "r²SCAN", "starting_structure": "a calculated one from the Materials Project"}, "values": {"sites": {"Tm1": {"Vzz_1e21_V_per_m2": null}, "Tm2": {"Vzz_1e21_V_per_m2": null}, "Tm3": {"Vzz_1e21_V_per_m2": null}, "Pt1": {"Vzz_1e21_V_per_m2": -26.6, "asymmetry": 0.2, "Vzz_axis": "towards a neighbouring Pt"}, "Pt2": {"Vzz_1e21_V_per_m2": -23.1, "asymmetry": 0.29, "Vzz_axis": "towards a neighbouring Pt"}, "Pt3": {"Vzz_1e21_V_per_m2": 18.9, "asymmetry": 0.58, "Vzz_axis": "at 32° to its shortest bond (to Tm)"}}}, "ground_state": {"method": "r²SCAN", "program": "our DFT code", "energy_above_hull_meV_per_atom": null, "magnetic_order_without_4f_moments": "none"}, "notes_on_the_results": {"notes": ["In 10²¹ V/m², Vzz comes out as −5.5 (asymmetry 0.22) at Tm1, −6.71 (asymmetry 0.33) at Tm2 and −5.9 (asymmetry 0.86) at Tm3. That isn't given as a value, since the 4f electrons are frozen as a round shell, which leaves out their own gradient.", "By Löwdin's projections in our DFT code, Pt1's d orbitals hold 9.02 electrons, and dxy + dx²−y² − (dxz + dyz)/2 − dz² is +0.03, with z along the axis of Vzz; Pt2's d orbitals hold 9.03 electrons, and dxy + dx²−y² − (dxz + dyz)/2 − dz² is 0.00, with z along the axis of Vzz; Pt3's d orbitals hold 9.01 electrons, and dxy + dx²−y² − (dxz + dyz)/2 − dz² is +0.01, with z along the axis of Vzz. These counts move charge from anions to cations, so they compare only between sites with like neighbours, and to about 0.03 electron. A positive imbalance makes Vzz more positive, but uneven p orbitals, which aren't counted, often outweigh it.", "The gradient at Pt1, Pt2 and Pt3 is what is left of large parts that cancel.", "We haven't compared a gradient at Pt1, Pt2 and Pt3 with measurement, so the known error doesn't cover it.", "Where the asymmetry is near 1, Vzz's sign and axis say little.", "The remaining notes are on the crystal's structure and ground state.", "We don't give the energy above the hull, which is in doubt."]}, "run_times": {"this_property": ["Our DFT code, r²SCAN single point with electric field gradients (36 atoms, 144 k-points): 2.8 min on 16 vCPUs (Intel Xeon).", "Our DFT code, r²SCAN single point with electric field gradients on a coarser k-mesh as a check (36 atoms, 64 k-points): 2.1 min on 4 vCPUs (Intel Xeon).", "Our DFT code, r²SCAN single point (36 atoms, 144 k-points): 2.9 min on 16 vCPUs (Intel Xeon).", "Together these used 1.7 vCPU-hours."]}}